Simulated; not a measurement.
{"formula": "Y2MnSnO6", "space_group": "R3", "property": "band gap and magnetic moments under pressure", "method": {"name": "r²SCAN+U (U = 1.7 eV on Mn), from cells of slightly less and more volume with the shape and atoms relaxed, at 0 K", "program": "dft", "known_error": "In our tests of r²SCAN on nine mostly stiff crystals without moments, the gap's dE/d ln V was on average 1.0 eV from the measured one and its dE/dP 7 meV per GPa, though a soft crystal's error per GPa can be many times that, and those tests say nothing of a magnet's slopes."}, "notes": ["The slopes leave out spin–orbit coupling, which can change them.", "The remaining notes are on the crystal's structure and ground state.", "In our tests on oxides of divalent Mn or Ni, the gap in r²SCAN with a U was mostly too narrow, by up to 1.8 eV.", "r²SCAN+U can choose the wrong magnetic order, or give one to a crystal that really has none."], "structure": {"cell": {"a": 5.591, "c": 14.542}, "sites": [["Y", "3a", 0, 0, 0], ["Y", "3a", 0, 0, 0.4978], ["Mn", "3a", 0, 0, 0.2219], ["Sn", "3a", 0, 0, 0.7125], ["O", "9b", 0.05, 0.3446, 0.7791], ["O", "9b", 0.0592, 0.689, 0.283]], "relaxed_in": "r²SCAN+U (U = 1.7 eV on Mn)", "starting_structure": "a calculated one from the Alexandria database"}, "values": {"gap_slope_with_pressure_meV_per_GPa": -11.5, "gap_slope_with_log_volume_eV": 1.51, "least_direct_gap_slope_with_log_volume_eV": 1.51, "log_moment_slope_with_log_volume": 0.04, "hydrostatic_bulk_modulus_GPa": 131}, "ground_state": {"method": "r²SCAN+U", "program": "dft", "energy_above_hull_meV_per_atom": 59, "band_gap_eV": 2.49, "band_gap_with_spin_orbit_eV": 2.49, "magnetic_order": "antiferromagnetic"}, "notes_on_the_results": {"notes": ["With 2% less and more volume (steps of 0.02 in ln V), and the shape and atoms relaxed, in the same magnetic order, the pressure changes by +2.72 and −2.53 GPa, which is a bulk modulus of 131 GPa. Each 1% of volume changes a by 0.20% and c by 0.60%.", "The r²SCAN+U gap changes by −30 meV when squeezed and by +30 meV when stretched, so dE/d ln V is 1.51 eV and dE/dP is −11.5 meV per GPa.", "The gap stays direct, so the least direct gap has nearly the same slope.", "The integral of the spin density's size, which is 0.50 μB per atom, changes by −0.08% when squeezed and by +0.08% when stretched, so d ln m/d ln V is 0.04."]}, "run_times": {"this_property": ["r²SCAN+U relaxation in a fixed cell, 9 runs (20 atoms, 150 k-points, spin-polarised): from 72 s (2 steps) to 2.3 min (5 steps) on 16 vCPUs (AMD EPYC), summing to 16 min.", "r²SCAN+U single point with band energies, 3 runs (20 atoms, 150 k-points, bands at 82 k-points, spin-polarised): 53 to 57 s each on 16 vCPUs (AMD EPYC), summing to 2.8 min.", "Together these used 4.9 vCPU-hours."]}}